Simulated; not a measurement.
{"formula": "K2Pb(OH)6", "space_group": "R-3", "property": "point defect", "of": {"defect": "K on Pb's site"}, "method": {"name": "r²SCAN supercell at one k-point, searched from several starting structures in PBEsol, corrected for its size, and set against HSE06's band edges", "program": "VASP 6.6.1, with our DFT code for the band edges and the permittivity, and pydefect 0.10.1 for the correction"}, "notes": ["Charges from −1 to −3 were calculated, in a supercell of 105 atoms whose images lie 11.0 Å apart. There, at one mean-value k-point, away from Γ, VASP relaxed eight defect structures with PBEsol, and then, with r²SCAN, the best at each charge that the defect held. A relaxation stops, often at its first step in the second functional, once it is predicted to gain under 4 meV more in the first or 8 meV in the second, and that gain is counted. One that runs out of steps may have up to 50 meV left. The size correction (after Kumagai and Oba) uses a static permittivity of 7.0 to 7.9 by axis.", "Only the nearest neighbours are listed, so longer bonds may be left out.", "The remaining notes are on the crystal's structure and ground state.", "The gap in r²SCAN is typically 20 to 30% too narrow, by our tests."], "caution": "Some of these results are doubtful; see the notes after them.", "structure": {"cell": {"a": 6.641, "c": 12.839}, "sites": [["K", "6c", 0, 0, 0.2875], ["Pb", "3a", 0, 0, 0], ["O", "18f", 0.0293, 0.4472, 0.762], ["H", "18f", 0.0018, 0.449, 0.1953]], "relaxed_in": "r²SCAN", "starting_structure": "a calculated one from the Materials Project"}, "values": {"stable_charges": null, "transition_levels": null, "formation_energy_with_fermi_level_at_valence_band_top_eV": null, "formation_energy_with_fermi_level_in_mid_gap_eV": null}, "ground_state": {"method": "r²SCAN", "program": "our DFT code", "energy_above_hull_meV_per_atom": 0, "magnetic_order": "none"}, "notes_on_the_results": {"notes": ["The band edges are HSE06's, by our DFT code, 3.8 eV apart. Aligned by the mean electrostatic potential, HSE06's valence-band top lies 0.69 eV below r²SCAN's, and its conduction-band bottom 0.31 eV above r²SCAN's, whose gap is 2.79 eV with the supercell's settings. These values leave out spin–orbit coupling, which hardly changes the ground state's gap. Unless it is said below, a deep level stays put while those edges move, so its depth changes by that edge's shift.", "The defect's levels aren't settled, since at a charge of −1 and −2 a run didn't finish or didn't settle.", "The study goes on without counting those runs of the defect, so none of the numbers below is settled. That leaves no calculated state at a charge of −1, though one there may be stable. It may lie far lower, so any formation energy below may be far too high, and any charge beyond those that were calculated is a guess. As the Fermi level rises through the gap, the defect's charge goes from 0 to −1, then −2, then −3. (0/−1) isn't settled: at a charge of 0, a further hole may well be held like the one before it, but this method can't show by how much. (−1/−2) isn't settled: at a charge of −1, a state that holds its hole may be missing. (−2/−3) lies 2.93 eV above the valence-band top and 0.87 eV below the conduction-band bottom: its hole traps itself on a single O (one with 3 K and 1 Pb neighbours). That comes from the closed shell's own orbital, counted from the band edge, which avoids the self-interaction that spreads such a carrier. This level moves with that edge, so HSE06's shift is no part of its depth. It isn't known whether the defect can turn positive.", "At a charge of −3, it has 6 O at 2.65 Å and 6 H at 2.96 Å, where Pb had 6 O at 2.18 Å and 6 H at 2.64 Å. At a charge of −2 the defect has the trapped hole. 82% of its orbital is on one O, with 8% on another O nearby. The first O's bond to Pb, of 2.08 Å, lengthens by 0.14 Å, and its 3 bonds to K, of 2.76 to 3.09 Å, lengthen by between 0.01 and 0.18 Å.", "Formation energy, not settled: 4.97 eV with the Fermi level in mid-gap (8.26 eV or less at the valence-band top and 0.31 eV at the conduction-band bottom), with chemical potentials, counted from the elements at 0 K, of −2.14 eV for K and −1.62 eV for Pb, in equilibrium with solid KOH·H₂O from the Materials Project, solid PbO from the Materials Project and solid KOH from the Materials Project. By these energies the crystal can't form from H₂ and O₂ at 1000 K and 1 bar (−0.71 eV for H and −1.10 eV for O), so the growth that needs the least of those gases is taken, whether or not it is the best. Under the conditions that favour it least, it costs 0.39 eV more.", "At a charge of −2 the defect can capture an electron from the conduction-band bottom, which frees 0.87 eV. Its luminescence isn't settled, since its levels aren't, so these numbers are only for information. The atoms then move, by 3.5 amu^½ Å in mass-weighted distance, and give 1.12 eV to phonons, which is more than that, so it gives off no light. Of that relaxation, 0.33 eV is the correction for the cell's size, mostly for the ions' polarisation beyond it. The motion and its forces are only those within the cell. By the forces that set off that motion, the phonons' mean energy is 120 meV, and so the Huang–Rhys factor is 9.3. The two states' parabolas cross 0.01 eV up, which is the classical barrier to capture without light. Any error in HSE06's gap passes into these energies.", "At a charge of −1 and −2 at least one starting structure didn't settle, or rearranged the whole cell, and is left out."], "on_the_method": {"known_error": "This sort of defect wasn't checked systematically, but donors' levels deeper than 0.1 eV were 0.4 eV from measured ones on average, and anion vacancies' 0.6 eV; formation energies were 0.5 eV off for Schottky and Frenkel pairs, nearly all in halides, and a like calculation of neutral oxygen vacancies was 0.8 eV off."}}, "run_times": {"this_property": ["Our DFT code, r²SCAN single point (15 atoms, 4×4×4 k-mesh): 5 s on 4 vCPUs (Intel Xeon).", "Our DFT code, HSE06 single point (15 atoms, 4×4×4 k-mesh): 23 s on 16 vCPUs (Intel Xeon).", "Our DFT code, r²SCAN single point with band energies (15 atoms, 5×5×5 k-mesh, bands at 4 k-points): 9 s on 4 vCPUs (Intel Xeon).", "Our DFT code, r²SCAN DFPT Γ-point phonons, permittivity and Born charges with their ground state (15 atoms, 80 k-points, further k-points of its own for the field's response): 22 s on 16 vCPUs (AMD EPYC).", "pydefect, finite-size charge corrections, 13 runs: 2 to 5 s each on 4 vCPUs (AMD EPYC), summing to 39 s.", "Its runs, timed or not, include those on the perfect crystal, and any on an element, but not those behind its hull of competing phases."]}}